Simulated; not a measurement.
{"formula": "SrCa2LaPd", "space_group": "P4/mmm", "property": "plasma frequency and Fermi velocity", "method": {"name": "r²SCAN", "program": "The DFT code and BoltzTraP2 26.3.1", "known_error": "In our tests on 28 metals, its plasma frequencies missed the measured ones by 13% in the median and were mostly too high, most of all in the magnets Fe and FeSn, at 1.7 and 2.6 times the measured."}, "notes": ["BoltzTraP2 interpolated the bands from 270 irreducible k-points. The sums over the Fermi surface are at 300 K, without spin–orbit coupling. The plasma frequency is Drude's, unscreened. All electrons are taken to have one mean free path λ, which isn't calculated. Correlations that make electrons heavier are left out."], "structure": {"cell": {"a": 5.882, "c": 5.611}, "sites": [["Sr", "1a", 0, 0, 0], ["Ca", "2e", 0, 0.5, 0.5], ["La", "1c", 0.5, 0.5, 0], ["Pd", "1d", 0.5, 0.5, 0.5]], "relaxed_in": "r²SCAN", "starting_structure": "a calculated one from the Alexandria database"}, "values": {"plasma_frequency_eV": 2.6, "rms_fermi_velocity_1e5_m_per_s": 4.27, "resistivity_times_mean_free_path_1e-16_ohm_m2": 31.6, "lowest_plasma_frequency_eV": 2.3, "highest_plasma_frequency_eV": 3.13, "resistivity_times_mean_free_path_along_best_axis_1e-16_ohm_m2": 21.8, "resistivity_times_mean_free_path_along_worst_axis_1e-16_ohm_m2": 40.8}, "ground_state": {"method": "r²SCAN", "program": "dft", "energy_above_hull_meV_per_atom": 40, "magnetic_order": "none"}, "notes_on_the_results": {"notes": ["The plasma frequency is 2.30 eV in the ab plane and 3.13 along c, with a root mean square of 2.60. On their own k-mesh, these sums have 0.55 states per eV and atom at the Fermi level.", "The resistivity times λ is 40.8 × 10⁻¹⁶ Ω m² in the ab plane and 21.8 along c, with a harmonic mean of 31.6."]}, "run_times": {"this_property": ["r²SCAN single point with band energies, 2 runs (5 atoms, 250 k-points): 10 s (bands at 115 k-points) and 13 s (bands at 48 k-points) on 4 vCPUs (AMD EPYC).", "r²SCAN single point with band energies, 3 runs (5 atoms, 250 k-points): from 7 s (bands at 270 k-points) to 11 s (bands at 320 k-points) on 16 vCPUs (AMD EPYC), summing to 27 s.", "BoltzTraP2, band interpolation and Boltzmann transport, 3 runs (5 atoms, 5 bands): from 3 s (48 irreducible k-points) to 3 s (270 irreducible k-points) on 4 vCPUs (AMD EPYC), summing to 9 s.", "Together these used 9.3 vCPU-minutes."]}}